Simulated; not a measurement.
{"formula": "CaAs", "space_group": "P6_3/mmc", "property": "Bader charges", "method": {"name": "r²SCAN+rVV10, with Bader's analysis of the density", "program": "our DFT code", "known_error": "In our tests on over 100 crystals, our DFT code's and VASP's mean charges of an element differed by 0.01 e in the median, and by about 0.3 e at most, in perchlorates, where our DFT code's match a calculation with all the electrons."}, "notes": ["A Bader charge is not an oxidation state: in a salt it's usually smaller, and in an alloy it also counts how the atoms share the space.", "Our own script averages the atoms' charges, and gives any maximum of the density on a bond between two like atoms of a non-metal or metalloid to those atoms.", "Electrons between the atoms, as in an electride, count as an atom's unless the density has a maximum there.", "The remaining notes are on the crystal's structure and ground state.", "A measured crystal that otherwise matches it is reported with a distortion to a lower symmetry, which the calculated one lacks."], "values": {"mean_charges_e": {"Ca": 1.41, "As": -1.41}, "mean_basin_volumes_Å3": {"Ca": 14.6, "As": 36.9}}, "structure": {"cell": {"a": 4.557, "c": 5.729}, "sites": [["Ca", "2c", "1/3", "2/3", 0.25], ["As", "2a", 0, 0, 0]], "relaxed_in": "r²SCAN+rVV10", "starting_structure": "a calculated one from the Alexandria database"}, "ground_state": {"method": "r²SCAN+rVV10", "program": "our DFT code", "energy_above_hull_meV_per_atom": 27, "magnetic_order": "none"}, "notes_on_the_results": {"notes": ["The remaining notes are on the crystal's structure and ground state.", "The crystal lies 27 meV per atom above another structure of this formula, a measured one (COD 1537450) in space group P-62m."]}, "run_times": {"this_property": ["Our DFT code, r²SCAN+rVV10 single point with Bader charges (4 atoms, 448 k-points): 7 s on 4 vCPUs (AMD EPYC)."]}}